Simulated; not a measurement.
{"step": "WOCl* → WCl* + O*", "face": "tetragonal WSi₂(112)", "about": "Part of a network of reactions for the thermal atomic layer deposition of WSi2 on itself. The slab was cut from the crystal at rev-vdW-DF2's lattice (a = 3.226, c = 7.858 Å), and is 8.4 Å thick, with its lowest 57% of atoms held and Si outermost. In rev-vdW-DF2 it had the lowest surface energy of 19 endings of 9 low-index faces that aren't polar, each in its smallest cell, at chemical potentials midway between those of the film's equilibria with its two neighbouring solids. In rev-vdW-DF2's tests of this slab with Cl, CO and an adatom, a finer k-mesh than the energies' moved an energy of adsorption by up to 0.005 eV (0.3%), a wider cell (where the site was the same) by 0.04 eV (2.4%), and more held layers by 0.09 eV (5.5%), where the percentages are of those energies' mean size. Its outer atoms shift off their symmetric places, in patterns that lie within 0.02 eV a cell of one another. The film is taken to be this form of the crystal, though it may grow in another, or be amorphous.", "method": "Plane-wave PAW DFT in our DFT code. rev-vdW-DF2 made the structures and vibrations, from starts that learned potentials proposed, and r²SCAN+rVV10, optB88-vdW and RPBE are single points on those structures. optB88-vdW is close kin to rev-vdW-DF2, so their agreement shows little, and RPBE has no dispersion, so it binds large fragments too weakly. A star marks what is adsorbed. Each fragment is alone in its cell on a clean face, where a film that grows is crowded and rough. Energies are electronic, with no zero-point energy unless they say so. The slab is W24Si60, with its lowest 48 atoms held, in a cell of 1.24 nm² by 25 Å, with a dipole correction. Its k-mesh is 2×2 shifted for structures and 3×3 for energies, which are extrapolated from a Gaussian smearing of 0.2 eV. Each energy had a search for lower electronic states. rev-vdW-DF2's also tested for a magnet, and the other methods have spin only where it found one. Wavenumbers are with the slab held still, so by the reduced mass the stretch of a bond to one of its atoms is too low, by up to about half where that atom is much the lighter. Reactants and products are each at their lowest found, and apart, from runs that aren't among those timed here. Atoms count as bonded within 1.22 times the sum of their covalent radii plus 0.1 Å, and hollows of different stacking aren't told apart.", "search": "The learned potential PET-MAD began 18 scans and 40 guesses with the bonds half made, and refined the lowest, which it also tried at 24 other places. Another learned potential climbed from 32 copies of the lowest tops. DFT tried 2 of the lowest paths, and a lower one may exist. Moves between sites and conformers are taken to be faster than the step. One calculator jumped between all these structures, which is the likely cause of any warning on its trajectory's energy.", "known_errors": ["Against 15 barriers of small molecules on Ru, Rh, Ir and NiAl, derived from measurements (three are those of functionals that match molecular beams, one of them RPBE), the mean absolute error was 0.41 eV (46% of the mean size) in rev-vdW-DF2, 0.50 (55%) in r²SCAN+rVV10, 0.35 (39%) in optB88-vdW and 0.16 (18%) in RPBE. On average rev-vdW-DF2 put the 7 from the gas 0.56 eV (77%) too low, the 5 splittings on the surface 0.29 eV (31%) too low and the 3 recombinations 0.28 eV (22%) too high. In rev-vdW-DF2, 29 differences between them of over 0.2 eV (0.87 on average) were 58% off, and 86% had the right sign. So rev-vdW-DF2 missed our pass mark (0.2 eV and 25%, with differences under 50% off and 85% right in sign). RPBE met it. Trends between faces are barely tested. No measured case had a halogen, a precursor or a large ligand, or was on Mo or a silicide.", "In all 26 whole reactions that were checked against tabulated enthalpies (of metal halides, carbonyls and RuO₄), all four methods put the way from the gaseous precursor to the film too far uphill, by a mean 1.6 to 1.9 eV a molecule (47% to 57% of the mean size). Their spread doesn't show this error, and how it's shared among the steps is unknown.", "A random 162 steps were searched again on PET-MAD alone, about three times as hard and from another seed. In rev-vdW-DF2 its top was over 0.1 eV lower (about 14% of a typical barrier) in 24, and that much higher in 11. Only 10 of the lower ones were converged saddles that lead to the products, and those were at most 0.5 eV lower.", "As a test of the program alone, VASP made r²SCAN+rVV10 single points on the same structures for 1099 steps of smaller fragments without spin. Its barriers differed from our DFT code's by a mean 0.004 eV (0.6% of their mean size), and by at most 0.03."], "outcome": "The top is a saddle that was converged on DFT's forces, with a negative curvature along its mode. DFT relaxations from its two sides gave the structures before and after it. Those could stop at 0.05 eV/Å, so either may be a shelf and no true minimum.", "top_above_the_reactants_eV": {"rev-vdW-DF2": 1.27, "r²SCAN+rVV10": 1.45, "optB88-vdW": 1.24, "RPBE": 1.4, "range": "0.21 eV, 16% of their mean size (0.21 eV without RPBE)"}, "reaction_energy_eV": {"rev-vdW-DF2": 0.04, "r²SCAN+rVV10": 0.0, "optB88-vdW": 0.03, "RPBE": 0.06, "range": "0.06 eV, of values near zero (0.04 eV without RPBE)", "signs": "too near zero to tell"}, "rates": {"about": "By transition-state theory, at kT/h over the highest in free energy of the top and the two sides, with no tunnelling, diffusion or count of equivalent paths. Where two fragments meet, a constant is per site, and is to be multiplied by both coverages. The adsorbate's atoms vibrate harmonically on a rigid slab, with imaginary modes and those under 50 cm⁻¹ raised to that, which understates the entropy of what is loosely bound.", "°C": [200, 300, 400], "forward": {"rev-vdW-DF2_zero_point_change_to_the_top_eV": -0.03, "rev-vdW-DF2_prefactor_over_the_top_at_300_°C_per_s": "7.5e+12", "log10_rate_constant_per_s": {"rev-vdW-DF2": [-0.4, 2.0, 3.6], "r²SCAN+rVV10": [-2.3, 0.4, 2.3], "optB88-vdW": [-0.1, 2.2, 3.8], "RPBE": [-1.8, 0.8, 2.6], "range": [2.2, 1.8, 1.5], "range_without_RPBE": [2.2, 1.8, 1.5]}}, "backward": {"rev-vdW-DF2_zero_point_change_to_the_top_eV": -0.03, "rev-vdW-DF2_prefactor_over_the_top_at_300_°C_per_s": "5.9e+12", "log10_rate_constant_per_s": {"rev-vdW-DF2": [0.0, 2.2, 3.8], "r²SCAN+rVV10": [-2.4, 0.3, 2.1], "optB88-vdW": [0.1, 2.3, 3.9], "RPBE": [-1.3, 1.2, 2.9], "range": [2.5, 2.0, 1.8], "range_without_RPBE": [2.5, 2.0, 1.8]}}}, "in_rev-vdW-DF2": {"apart": {"WOCl*": "W to 5 Si and 2 W; O to 1 Si", "WCl*": "W to 5 Si and 2 W", "O*": "O to 2 Si"}, "along_the_path": {"before": {"eV_against_the_top_on_the_structures_mesh": -0.18, "parting_W1–O3_Å": 2.06, "bonded": "W to 5 Si and 2 W; O to 1 Si and 1 W"}, "top": {"eV_against_the_top_on_the_structures_mesh": 0.0, "parting_W1–O3_Å": 2.31, "bonded": "W to 5 Si and 2 W; O to 2 Si and 1 W"}, "after": {"eV_against_the_top_on_the_structures_mesh": -0.66, "parting_W1–O3_Å": 3.07, "bonded": "W to 5 Si and 2 W; O to 2 Si and 1 W"}}, "at_the_top": {"bonds_to_the_slab_Å": {"W1–Si(s)": [2.5, 2.51, 2.57, 2.6, 2.73], "W1–W(s)": [3.03, 3.28], "O3–Si(s)": [1.73, 2.23], "O3–W(s)": [2.18]}, "own_bonds_Å": {"W1–Cl2": 2.29, "W1–O3": 2.31}, "bader_charge_e": -1.25, "bader_charges_e": {"W1": 0.68, "Cl2": -0.52, "O3": -1.41}, "work_function_eV": {"clean": 4.63, "with_it": 4.9}, "d_band_centre_of_the_bonded_atoms_when_clean_eV": -0.31, "largest_move_of_a_slab_atom_Å": 0.37, "wavenumbers_cm-1": "139i 56 67 119 127 142 359 372 523", "structure_Å": "W1 0.00 0.00 0.71; Cl2 0.03 0.02 2.99; O3 2.16 0.76 0.46; Si(s) -0.14 0.09 -1.86; W(s) -0.94 2.50 -1.21; W(s) 2.27 -0.67 -1.18; Si(s) -1.70 -1.58 -0.48; Si(s) 1.42 2.03 -0.45; Si(s) -2.29 0.78 0.09; Si(s) 0.68 -2.33 0.09; Si(s) 4.37 0.74 0.11"}}, "doubts": ["Some of these results are doubtful; see the notes after them."], "notes_on_the_results": {"doubts": ["O* moves distant atoms of the slab by up to 0.49 Å, so its energy may include a change of the face itself."]}, "run_times": ["a search for a fragment's poses with the learned potential PET-MAD (87 atoms): 555 s on 16 vCPUs (AMD EPYC).", "a search for a step's saddles with the learned potential PET-MAD (87 atoms): 790 s on 16 vCPUs (AMD EPYC).", "rev-vdW-DF2 search for a saddle and its ends in our DFT code, with the learned potential PET-MAD choosing the steps (87 atoms): 593 s on 16 vCPUs (AMD EPYC).", "rev-vdW-DF2 relaxation of a slab in our DFT code (84 atoms): 26 s on 16 vCPUs (AMD EPYC).", "rev-vdW-DF2 single point on a slab in our DFT code, with a search for lower electronic states, 3 runs (84 to 87 atoms): 16 to 280 s each on 16 vCPUs (AMD EPYC).", "r²SCAN+rVV10 single point on a slab in our DFT code, with a search for lower electronic states, 2 runs (84 to 87 atoms): 82 to 149 s each on 16 vCPUs (AMD EPYC).", "optB88-vdW single point on a slab in our DFT code, with a search for lower electronic states, 2 runs (84 to 87 atoms): 29 to 64 s each on 16 vCPUs (AMD EPYC).", "RPBE single point on a slab in our DFT code, with a search for lower electronic states, 2 runs (84 to 87 atoms): 19 to 41 s each on 16 vCPUs (AMD EPYC).", "searches for saddles and their ends with a learned potential, and not DFT (87 atoms): 26 s on one shared H100.", "rev-vdW-DF2 force constants of an adsorbate by finite differences in our DFT code (87 atoms): 289 s on 16 vCPUs (AMD EPYC)."]}